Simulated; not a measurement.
{"formula": "Cs2TlF6", "space_group": "Fm-3m", "property": "relaxed structure and formation energy", "method": {"name": "r²SCAN", "program": "dft", "known_error": "On oxides and halides in our tests, it missed measured formation enthalpies by 0.07 eV per atom and volumes by 1% on average. Its competing phases and elements may have used any of our builds. Put on one zero, their energies agreed within 0.13 meV per atom in nine of ten, but about one magnetic run in fifty ended in another state."}, "notes": ["A learned potential took the relaxation's first steps, and DFT finished it. No distortion of lower symmetry was looked for, except any that an order of spins or orbitals brings, so the crystal may be unstable against one.", "The values with spin–orbit coupling rest on a further run, with no atom moved and the spins started along c. All the others leave it out.", "The hull is built from a list of measured and predicted phases of these elements, in the same method. Most of those were relaxed by a learned potential and then loosely by DFT, which in a few left the potential's cell as it was.", "Without spin–orbit coupling, which lowers free atoms of Tl, Pb, Bi and Po, the cohesive energy is too high.", "The states at the Fermi level are averaged over about 0.1 eV.", "The formation energy is relative to bcc Cs, hcp Tl and F₂ molecules.", "Our list of phases has no other structure of this formula, so none was compared.", "Without a U, r²SCAN can turn an insulating oxide or halide with moments into a metal.", "r²SCAN can give a metal moments that are too large, or that the real one lacks, and can choose the wrong order."], "caution": "Some of these results are doubtful; see the notes after them.", "values": {"formation_energy_eV_per_atom": -2.227, "energy_above_hull_meV_per_atom": 73, "cohesive_energy_eV_per_atom": 3.2, "band_gap_eV": 0.0, "states_at_fermi_level_per_eV_per_atom": 0.84, "unenhanced_sommerfeld_coefficient_mJ_per_K2_per_mol_of_atoms": 1.98, "density_g_per_cm3": 5.02, "volume_Å3_per_atom": 21.48, "magnetic_order": "ferromagnetic", "kind_of_order_is_decided_in_this_method": false, "net_moment_μB_per_formula_unit": 1.0, "formation_energy_with_spin_orbit_eV_per_atom": -2.218, "band_gap_with_spin_orbit_eV": 0.0, "states_at_fermi_level_with_spin_orbit_per_eV_per_atom": 0.84, "dimensions_of_bonding": 3, "is_polar": false, "nearest_neighbours_Å": {"Tl–F": 2.11, "Cs–F": 3.25}, "neighbours": {"Cs": "12 F at 3.25 Å [CsF₁₂ cuboctahedron]", "Tl": "6 F at 2.11 Å [TlF₆ octahedron]", "F": "1 Tl at 2.11 Å and 4 Cs at 3.25 Å"}, "shortest_distances_of_other_pairs_Å": {"Cs–Tl": 3.97}, "lowest_mixture_of_other_formulas": [{"formula": "Cs2TlF5", "space_group": "C2/m", "share_of_atoms": 0.444, "formation_energy_eV_per_atom": -2.58, "structure_is_by_analogy": true}, {"formula": "CsTlF4", "space_group": "Pbcm", "share_of_atoms": 0.333, "formation_energy_eV_per_atom": -2.408, "structure_is_from": "the Materials Project"}, {"formula": "CsF3", "space_group": "R-3m", "share_of_atoms": 0.222, "formation_energy_eV_per_atom": -1.58, "structure_is_from": "our own calculations"}], "energy_above_that_mixture_meV_per_atom": 73}, "structure": {"cell": {"a": 9.179}, "sites": [["Cs", "8c", 0.25, 0.25, 0.25], ["Tl", "4a", 0, 0, 0], ["F", "24e", 0.23, 0, 0]], "relaxed_in": "r²SCAN", "before_relaxation": {"source": "a calculated one from the Alexandria database", "space_group": "Fm-3m", "cell": {"a": 9.377}, "sites": [["Cs", "8c", 0.25, 0.25, 0.25], ["Tl", "4a", 0, 0, 0], ["F", "24e", 0.2286, 0, 0]]}}, "notes_on_the_results": {"notes": ["The relaxed crystal is itself among the listed phases, one from Alexandria.", "The magnetic order is undecided, since the lowest states are too close to rank with confidence."]}, "run_times": {"relaxation_and_ground_state": ["The learned potential PET-MAD, first guess at the structure, which DFT may not use (9 atoms): 13 s on 4 vCPUs (AMD EPYC).", "r²SCAN single point, 11 runs (9 atoms): from 3 s (5×5×5 k-mesh, light settings) to 26 s (5×5×5 k-mesh, spin-polarised, light settings) on 4 vCPUs, summing to 1.7 min.", "r²SCAN single point, 5 runs (18 atoms, spin-polarised): from 5 s to 22 s (both of those: 108 k-points, light settings) on 16 vCPUs, summing to 60 s.", "r²SCAN relaxation (9 atoms, 6×6×6 k-mesh, spin-polarised, 4 steps): 4 s on 16 vCPUs (AMD EPYC).", "r²SCAN single point with band energies (9 atoms, 8×8×8 k-mesh, bands at 51 k-points, spin-polarised): 11 s on 16 vCPUs (Intel Xeon).", "r²SCAN single point with band energies (9 atoms, 8×8×8 k-mesh, bands at 7 k-points, spin-polarised): 17 s on 4 vCPUs (Intel Xeon).", "r²SCAN single point with density of states (9 atoms, 5×5×5 k-mesh, 10×10×10 k-mesh for the density of states, spin-polarised): 9 s on 4 vCPUs (AMD EPYC).", "r²SCAN+SOC single point with density of states (9 atoms, 5×5×5 k-mesh, 10×10×10 k-mesh for the density of states): 20 s on 16 vCPUs (Intel Xeon).", "Together these used 35 vCPU-minutes."]}}